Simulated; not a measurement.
{"formula": "Ba2CaFeO6", "space_group": "Fm-3m", "property": "magnetocrystalline anisotropy and orbital moments", "method": {"name": "r²SCAN with spin–orbit coupling, by second variation with a local stand-in for r²SCAN's exchange–correlation kernel in the spins' response", "program": "dft", "known_error": "On 20 ferromagnetic metals in our tests, given their measured structures and orders, it had the measured easy direction for 15 and the anisotropy constant within a factor of two for 10, but another order can reverse its sign."}, "notes": ["The finest k-mesh has 343 points, with 86 empty bands and a smearing of 0.1 eV.", "By its cubic symmetry the crystal has no anisotropy of second order.", "The remaining notes are on the crystal's structure and ground state.", "r²SCAN+U can choose the wrong magnetic order, or give one to a crystal that really has none."], "caution": "The crystal's structure or ground state is in some doubt; see the notes after the results.", "values": {"anisotropy_constant_MJ_per_m3": null}, "structure": {"cell": {"a": 8.237}, "sites": [["Ba", "8c", 0.25, 0.25, 0.25], ["Ca", "4a", 0, 0, 0], ["Fe", "4b", 0.5, 0.5, 0.5], ["O", "24e", 0.2753, 0, 0]], "relaxed_in": "r²SCAN+U (U = 2.5 eV on Fe)", "starting_structure": "a calculated one from the Open Quantum Materials Database"}, "ground_state": {"method": "r²SCAN+U", "program": "dft", "energy_above_hull_meV_per_atom": 76, "magnetic_order": "ferromagnetic"}, "notes_on_the_results": {"notes": ["None of the figures below is given as a value, since it is an oxide or a halide that comes out as a metal, which is often false and then spoils the anisotropy.", "Spin–orbit coupling is added to the collinear state by second variation. In r²SCAN the spin moments within atomic spheres are Fe 2.32, O 0.21 μB. This calculation leaves out the U, so its moments and gap differ from the ground state's. The net spin moment gives μ₀M = 0.33 T.", "Orbital moments within atomic spheres, in second variation, with the spins along a, and positive where parallel to the atom's spin: O 0.003 μB.", "The remaining notes are on the crystal's structure and ground state.", "The Fe ions lie on a symmetry axis and, by a rough count from the net moment, may have their d level partly filled. Uniform strains that split it led to no clearly lower state, but no run started from a Jahn–Teller distortion that alternates from ion to ion. So r²SCAN+U could have missed a gap that needs such a distortion, or an order of the orbitals or charges.", "The crystal comes out as a metal with its U, which suits insulators: a U favours moments, and an order of charges or orbitals that would open a gap can be missed."]}, "run_times": {"this_property": ["r²SCAN single point with force-theorem magnetic anisotropy (10 atoms, 7×7×7 k-mesh, spin-polarised): 30 s on 4 vCPUs (AMD EPYC)."]}}